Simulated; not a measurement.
{"material": "amorphous Si₈₃B₁₇ oxide", "nominal_atomic_percent": {"B": 5.83, "O": 65.69, "Si": 28.47}, "how_its_cells_were_made": "The learned potential PET-MAD-S 1.6 cooled 6 melts of about 102 atoms (starting temperature 4300 to 4500 K) at 120 K/ps, with its pressure corrected to DFT's, to 45% of their starting temperature, and then to 300 K in a few ps. VASP, in r²SCAN+rVV10 without spin, then relaxed each glass's atoms and volume at 0 K. Springs kept the hot anions from pairing. So fast a quench leaves more disorder than a real glass has, and the composition may really crystallise or unmix.", "cell": "Number 4 of 6. One cell's values scatter about the glass's.", "atoms_in_the_cell": {"B": 6, "O": 67, "Si": 29}, "structure": {"method": "A learned potential's quench, last relaxed in r²SCAN+rVV10 by our DFT code.", "cubic_cell_side_angstrom": 11.108, "positions_angstrom": {"B": [[1.29, 6.17, 9.87], [4.32, 9.15, 3.5], [0.43, 10.54, 0.26], [3.07, 0.2, 3.31], [1.15, 4.26, 3.41], [1.52, 9.52, 2.96]], "O": [[6.0, 8.36, 0.18], [9.1, 3.78, 2.25], [0.66, 9.24, 10.95], [7.54, 2.55, 7.16], [4.65, 8.5, 2.4], [2.14, 5.06, 3.94], [2.95, 1.27, 6.56], [3.67, 3.48, 5.39], [10.52, 10.83, 1.12], [6.24, 5.62, 6.1], [8.42, 6.25, 2.18], [10.69, 2.36, 0.91], [1.06, 1.55, 8.8], [5.72, 1.89, 0.71], [0.45, 0.77, 5.15], [7.5, 7.05, 8.72], [5.25, 5.76, 8.43], [6.22, 10.01, 5.15], [10.12, 2.99, 9.17], [4.53, 6.33, 1.1], [7.41, 4.64, 4.05], [9.35, 7.81, 4.11], [10.06, 1.26, 3.18], [3.09, 1.44, 3.87], [6.77, 7.17, 3.94], [4.57, 4.04, 11.05], [4.19, 8.49, 4.68], [1.08, 9.37, 4.24], [5.37, 7.91, 6.89], [1.58, 10.14, 6.72], [4.23, 10.16, 6.81], [8.13, 9.97, 10.85], [2.02, 10.78, 2.61], [7.89, 8.79, 2.09], [9.64, 2.69, 5.34], [6.49, 4.45, 1.72], [7.42, 4.21, 9.03], [6.56, 1.07, 3.26], [4.16, 10.52, 3.52], [7.91, 9.87, 8.38], [3.32, 1.88, 10.44], [6.55, 5.84, 10.73], [10.06, 5.52, 8.48], [1.08, 4.81, 9.74], [5.31, 1.4, 5.45], [3.61, 5.93, 6.21], [0.55, 4.57, 2.21], [8.27, 1.2, 1.26], [2.93, 10.95, 8.86], [0.75, 3.15, 4.09], [5.51, 2.46, 9.16], [9.81, 1.17, 7.34], [10.05, 4.75, 0.01], [8.28, 8.1, 6.48], [3.31, 8.53, 0.16], [10.23, 9.66, 5.82], [1.11, 6.97, 8.74], [6.2, 10.61, 1.3], [7.69, 1.27, 9.42], [7.93, 0.71, 5.45], [4.78, 5.38, 3.95], [1.37, 0.36, 11.06], [1.53, 8.45, 2.12], [1.49, 6.73, 11.09], [9.98, 0.25, 9.64], [10.72, 7.11, 6.39], [9.84, 8.14, 8.6]], "Si": [[4.79, 2.51, 10.62], [3.77, 1.89, 5.3], [10.44, 3.92, 1.34], [8.4, 10.91, 9.56], [8.11, 7.55, 3.1], [0.56, 10.3, 5.47], [9.67, 8.15, 5.65], [7.86, 4.76, 2.5], [1.74, 8.24, 0.51], [9.86, 1.13, 1.6], [6.69, 0.99, 1.65], [4.61, 7.93, 0.91], [6.28, 5.71, 4.5], [7.07, 2.63, 8.71], [10.59, 4.47, 9.6], [5.05, 9.15, 5.9], [2.19, 0.92, 9.8], [5.03, 6.32, 6.93], [10.55, 1.5, 8.74], [2.9, 10.91, 7.24], [10.79, 1.98, 4.42], [10.76, 6.93, 8.01], [5.51, 5.15, 0.63], [6.47, 0.5, 4.79], [6.73, 5.7, 9.16], [7.09, 9.38, 0.81], [8.71, 1.81, 6.33], [8.3, 8.31, 8.09], [3.49, 4.98, 4.86]]}}, "density": {"method": "The volume that VASP's r²SCAN+rVV10 gave after the learned potential's quench.", "known_error": "It was 4% from the measured density (root mean square) in 45 oxide glasses and dense films.", "g_per_cm3": 2.36}, "thermal_conductivity": {"method": "Calculated by the harmonic theory of Allen and Feldman, in r²SCAN+rVV10 without spin, by our plane-wave PAW DFT code. That relaxed the cell's atoms again at its volume, to 0.003 eV/Å, and found its force constants by perturbation theory, at 500 eV and Γ. They were interpolated to 4×4×4 wavevectors, with the long-ranged forces of the Born charges. A mode's diffusivity sums its couplings to the others by the heat flux, and we gave that sum's delta function a Gaussian's standard deviation of 1.6 meV, which is four spacings of the lower half of the modes. The modes have Bose–Einstein statistics, and the structure is frozen at every temperature. Anharmonicity, the long free paths of sound waves, any electrons' heat and a film's interfaces are left out.", "known_error": "It usually reads low, and it failed its check on films. For about 55 bulk oxide glasses at room temperature, it gave a median 0.8 of the measured value, and 0.65 to 1.1 for eight in ten. About a quarter of those were measured as diffusivities, which we multiplied by our own heat capacities. For 19 oxide and nitride films the median was 0.8 too, but that range was 0.5 to 1.6, and it predicted the changes between one laboratory's films no better than assuming none. In–Zn and In–Ga–Zn oxides read 0.45 to 0.75, and no oxide of Hf or Zr could be checked. Other temperatures are nearly unchecked, and the cold values can be much lower still, as Si₃N₄'s was at 100 K.", "at_300_k_w_per_m_k": 0.88, "along_x_y_and_z_at_300_k_w_per_m_k": [0.861, 0.928, 0.851], "by_temperature_w_per_m_k": {"100 K": 0.42, "150 K": 0.592, "200 K": 0.716, "250 K": 0.808, "300 K": 0.88, "400 K": 0.98, "500 K": 1.04, "600 K": 1.09}}, "dielectric_response": {"method": "Perturbation theory in r²SCAN+rVV10 by our DFT code, on a shifted 2×2×2 mesh, with the ions' part from the harmonic modes at Γ. One soft mode can dominate that part in a cell.", "known_error": "These weren't themselves checked against measurements. In 356 oxide cells both constants were a median 2% above those of a method in VASP, whose static constant erred by about 25% against measured oxides. That one was 1.6 to 1.8 times too high for five of nine films with much La or Zr, and only 0.4 to 0.6 of the four highest measured constants, those of Nb₂O₅, SrTa₂O₆, LaLuO₃ and a bismuth borate.", "electronic_dielectric_constant": 2.26, "static_dielectric_constant": 4.03, "mean_born_charges_e": {"B": 2.22, "O": -1.6, "Si": 3.24}}, "run_times": ["r²SCAN+rVV10 relaxation, perturbation theory with a field and Allen–Feldman sums in our DFT code (102 atoms): 410 s on 16 vCPUs (AMD EPYC)."]}